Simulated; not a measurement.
{"formula": "AgZr2F11", "space_group": "Ibam", "property": "electric field gradients and quadrupole couplings", "method": {"name": "r²SCAN", "program": "dft", "known_error": "In our tests on 74 crystals, 83 quadrupole couplings of various elements lay typically 10% from the measured ones, and within 25% four times in five, though small ones can be far off."}, "notes": ["The gradients are for atoms at rest. Vzz is the tensor's principal value of largest size. A coupling is the size of eQVzz/h, for the isotope's tabulated quadrupole moment Q (Stone, IAEA, INDC(NDS)-0833, 2021). A site's number counts its element's sites in the structure's order.", "The remaining notes are on the crystal's structure and ground state.", "In our tests on oxides and fluorides of Cu or Ag that is beyond divalent, the gap in r²SCAN was typically 45 to 65% narrower than HSE06's, which may itself be too wide."], "caution": "Some of these results are doubtful; see the notes after them.", "values": {"sites": {"Ag": {"Vzz_1e21_V_per_m2": -26.0, "asymmetry": 0.06}, "Zr": {"Vzz_1e21_V_per_m2": -5.92, "asymmetry": 0.83, "Vzz_axis": "along c", "isotope": "91Zr", "quadrupole_coupling_size_MHz": 25.2, "highest_NQR_line_MHz": 6.85}, "F1": {"Vzz_1e21_V_per_m2": 10.9, "asymmetry": 0.12}, "F2": {"Vzz_1e21_V_per_m2": 8.81, "asymmetry": 0.05}, "F3": {"Vzz_1e21_V_per_m2": 24.0, "asymmetry": 0.01}, "F4": {"Vzz_1e21_V_per_m2": 5.18, "asymmetry": 0.6}}}, "structure": {"cell": {"a": 7.825, "b": 10.237, "c": 10.369}, "sites": [["Ag", "4a", 0, 0, 0.25], ["Zr", "8j", 0.0785, 0.3065, 0], ["F", "4d", 0.5, 0, 0], ["F", "8j", 0.1864, 0.7004, 0], ["F", "16k", 0.0142, 0.1331, 0.1204], ["F", "16k", 0.1748, 0.3681, 0.1593]], "relaxed_in": "r²SCAN", "starting_structure": "a calculated one from the Alexandria database"}, "ground_state": {"method": "r²SCAN", "program": "dft", "energy_above_hull_meV_per_atom": 100, "magnetic_order": "none"}, "notes_on_the_results": {"notes": ["Where the asymmetry is near 1, Vzz's sign and axis say little."]}, "run_times": {"this_property": ["r²SCAN single point with electric field gradients (28 atoms, 96 k-points): 7 s on 16 vCPUs (Intel Xeon)."]}}